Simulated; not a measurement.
{"formula": "Ba7Al10", "space_group": "R-3m", "property": "surface energy and work function", "of": {"face": "(0 1 -1 2)", "terminations": ["Ba, with Ba at 0.55 Å and Al at 0.84 Å beneath it as cut", "Ba, with Al at 0.30 Å beneath it as cut"]}, "method": {"name": "r²SCAN on a slab", "program": "dft", "known_error": "In our r²SCAN tests on four faces of Fe and Ni, work functions were 0.25 to 1.0 eV too low, and Fe's mean surface energy matched measurement; other magnets' are untested."}, "notes": ["Those differ slightly, which adds to the error of any difference between the runs, and can by itself fail a check.", "The slab was started in the crystal's magnetic order, and no other was tried at the face.", "The surface stress is rough: in our test on one face of a metal, it went from 0.8 to 1.9 N/m with the mesh and the thickness.", "The cut breaks 21.6 Ba–Al (3.50 to 4.07 Å), 7.8 Ba–Ba (3.73 to 4.38 Å) and 3.9 Al–Al (2.87 Å) bonds per nm², for the two new faces together.", "The slab's two sides differ, so its energy and stress are their means, and any pair of numbers is in the order of the terminations.", "The slab is bare and stoichiometric. A learned potential (PET-OMat) chose its cut and starting positions, from which r²SCAN relaxed it, with its middle held. A reconstruction may have been missed, and no other thickness was tried."], "caution": "Some of these results are doubtful; see the notes after them.", "structure": {"cell": {"a": 6.06, "c": 49.345}, "sites": [["Ba", "3a", 0, 0, 0], ["Ba", "6c", 0, 0, 0.1399], ["Ba", "6c", 0, 0, 0.3707], ["Ba", "6c", 0, 0, 0.4468], ["Al", "6c", 0, 0, 0.2168], ["Al", "6c", 0, 0, 0.2985], ["Al", "18h", 0.1576, 0.8424, 0.9247]], "relaxed_in": "r²SCAN", "starting_structure": "a calculated one from the Materials Project", "slab": {"atoms": 34, "thickness_A": 10.3, "surface_cell": {"a": 6.06, "b": 16.82, "gamma": 90.0}}}, "values": {"mean_surface_energy_J_per_m2": 0.61, "work_function_eV": [2.18, 2.43], "mean_tensile_surface_stress_averaged_over_directions_N_per_m": 0.6, "outer_atoms_move_out_from_slab_middle_A": [{"Ba": -0.29}, {"Ba": 0.07}]}, "ground_state": {"method": "r²SCAN", "program": "dft", "energy_above_hull_meV_per_atom": 0, "magnetic_order": "ferromagnetic", "kind_of_order_is_decided_in_this_method": false}, "notes_on_the_results": {"notes": ["Another cut of this face, which the learned potential puts about as low or lower, wasn't calculated to the end or failed a check.", "The remaining notes are on the crystal's structure and ground state.", "The magnetic order is undecided, since a rougher run with opposed spins, which are slight within the atomic spheres, ended near or below parallel spins and wasn't followed up. DFT often gives a metal weak moments that the real one lacks, so this one's may not be real."]}, "run_times": {"this_property": ["The learned potential PET-OMat, first guess at the structure, which DFT may not use (17 atoms): 8 s on 4 vCPUs (Intel Xeon).", "The learned potential PET-OMat, screening and relaxations of candidate slabs, 3 runs (at most 96 atoms): from 96 s (1 face) to 5.0 min (15 faces) on 16 vCPUs (AMD EPYC), summing to 8.5 min.", "r²SCAN relaxation in a fixed cell, 5 runs (spin-polarised, cell with vacuum): from 13 s (17 atoms, 36 k-points, 4 steps) to 15 min (34 atoms, 18 k-points, 6 steps) on 16 vCPUs, summing to 33 min.", "r²SCAN single point, 9 runs: from 6 s (17 atoms, 81 k-points, cell with vacuum) to 6.5 min (34 atoms, 36 k-points, spin-polarised, cell with vacuum) on 16 vCPUs (AMD EPYC), summing to 27 min.", "r²SCAN relaxation in a fixed cell, with its SCF unconverged (34 atoms, 18 k-points, spin-polarised, cell with vacuum, 2 steps): 63 min on 16 vCPUs (AMD EPYC).", "r²SCAN relaxation in a fixed cell (34 atoms, 18 k-points, spin-polarised, cell with vacuum, 5 steps): 38 min on 32 vCPUs (AMD EPYC).", "r²SCAN single point (34 atoms, 36 k-points, spin-polarised, cell with vacuum): 5.1 min on 16 vCPUs (AMD EPYC).", "Together these used 57 vCPU-hours.", "These runs were for 5 cuts of its faces together."]}}